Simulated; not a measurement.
{"formula": "Cu2CdSnS4", "space_group": "Pmn2_1", "property": "spin–orbit splittings at the band edges", "method": {"name": "r²SCAN with spin–orbit coupling", "program": "dft", "known_error": "In our tests on 11 semiconductors with no atom heavier than tellurium, r²SCAN's split-off energies were typically 5% under the measured ones (in Carrier and Wei, arXiv:cond-mat/0403409), while its gaps are usually too narrow, and its spin splittings have had only one test against measurement (Sakano et al., arXiv:1205.3005)."}, "notes": ["The bands, and so the gap, were made self-consistent with spin–orbit coupling, with no atom moved.", "The remaining notes are on the crystal's structure and ground state.", "r²SCAN puts Cu's and Ag's filled d levels too high, so such a compound's gap is typically 0.6 to 1.1 eV too narrow, and can close."], "caution": "Some of these results are doubtful; see the notes after them.", "values": {"r²SCAN_gap_without_the_coupling_eV": 0.33, "r²SCAN_gap_with_the_coupling_eV": 0.31, "valence_top_at": "Γ", "conduction_bottom_at": "Γ", "valence_spin_splitting_meV": 0, "valence_spin_splitting_coefficient_α_eV_Å": "under 0.05", "conduction_spin_splitting_meV": 0, "conduction_spin_splitting_coefficient_α_eV_Å": 0.1}, "measured": ["Measured on CdCu2SnS4 (I-42m): band gap 1.45 eV.", "Measured on Cu2CdSnS4 (tetragonal, I-42m): band gap 1.38 eV.", "Measured on Cu2CdSnS4 (tetragonal, I-42m): band gap 1.4 eV."], "structure": {"cell": {"a": 7.853, "b": 6.719, "c": 6.43}, "sites": [["Cu", "4b", 0.2504, 0.1677, 0], ["Cd", "2a", 0, 0.3335, 0.5015], ["Sn", "2a", 0, 0.6737, 0.9994], ["S", "2a", 0, 0.3235, 0.8981], ["S", "2a", 0, 0.6951, 0.3787], ["S", "4b", 0.257, 0.1477, 0.3573]], "relaxed_in": "r²SCAN", "starting_structure": "a guess, made by putting other elements into a known structure and scaling its cell"}, "ground_state": {"method": "r²SCAN", "program": "dft", "energy_above_hull_meV_per_atom": 9, "magnetic_order": "none"}, "notes_on_the_results": {"notes": ["r²SCAN's gap with the coupling, 0.31 eV, is well under HSE06's with spin–orbit coupling, 1.13, which can make the spin splittings many times too large.", "Without the coupling, the valence edge at Γ has three levels within 86 meV. With it, the second pair of levels there lies 49 meV lower than the first, and the third 112 meV lower. The closest fit to one threefold level has a split-off energy of 58 meV, with the reverse of the coupling's sign in p orbitals. That doesn't count as a value, since unrelated levels can fit an energy so far under their spread by chance.", "Without the coupling, the conduction edge isn't a threefold level that lies clear of the other bands, so it gets no split-off energy.", "Spins at the valence edge: the band's two branches lie within 1 meV of each other. Near Γ they have no splitting that is linear in k, or one with a coefficient under 0.05 eV Å. The fit gives about 0.025, which is too small to be resolved here.", "Spins at the conduction edge: the band's two branches lie within 1 meV of each other. Near Γ they part by 2αk, with a linear coefficient α of 0.10 eV Å along [1 0 0], 0.05 along [0 1 0], and next to nothing at right angles to both. The spins turn the opposite way to k as k goes round the point, in Dresselhaus's pattern. Their component along any one axis makes up at most 81% of their squared length, with each direction of k weighted by its splitting squared. Rashba's pattern makes up 11% of the spins' squared length, with the same weights."]}, "run_times": {"this_property": ["r²SCAN+SOC single point with band energies (16 atoms, 48 k-points, with a search for the band edges over many further k-points): 99 s on 16 vCPUs (AMD EPYC)."]}}